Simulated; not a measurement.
{"formula": "CrWO3", "space_group": "P2_1/c", "property": "phonon spectrum", "method": {"name": "harmonic phonons by finite displacements in r²SCAN+U", "program": "The DFT code for the forces and phonopy 4.13 for the interpolation, with our own scripts for the force constants and sums", "known_error": "In our tests of r²SCAN on magnetic insulators, mostly with a U, the highest optical frequency at Γ, without any longitudinal shift, was typically 1% from the measured one and at worst 35% (17 crystals), and the entropy, which lacks the spins' part, up to 22% too low (4)."}, "notes": ["The force constants are from frozen waves at 8 distinct wavevectors, on a superlattice that is at least 10 Å across.", "The LO–TO splitting is from Born charges and ε∞ found by perturbation theory with PBEsol+U, on the crystal as relaxed in PBEsol+U, with a U of 2.8 eV on Cr and 6.2 eV on W, so the longitudinal modes and the highest frequency are less sure than the rest.", "The optical frequencies at Γ are without the shift of the longitudinal modes.", "The sums over the modes are given whether or not the crystal survives to each temperature, and leave out anharmonicity, thermal expansion and the spins' part.", "An instability between the calculated wavevectors could be missed, as could a weak one to a uniform strain.", "The Debye temperature is that of a Debye spectrum with the same mean frequency, and can lie far from the usual one, which rests on the sound waves.", "The dispersion's lines are in the reciprocal axes of the conventional cell, and run from Γ up to the wave that doubles the primitive cell. A point with * is interpolated, which is least sure for the lowest branches, and can make a real mode imaginary. At ζ = 0 the longitudinal modes have their shift for that direction.", "Wavevectors q are in the reciprocal axes of the conventional cell.", "The values leave out spin–orbit coupling.", "The remaining notes are on the crystal's structure and ground state.", "The gap in r²SCAN+U may be too narrow, but a U on Mo or W can also open a gap in a crystal that is really a metal.", "The magnetic orders were compared without spin–orbit coupling, which is strong on W, and can change which is lowest.", "r²SCAN+U can choose the wrong magnetic order, or give one to a crystal that really has none."], "caution": "The crystal's structure or ground state is in some doubt; see the notes after the results.", "values": {"has_imaginary_modes": false, "highest_frequency_cm-1": 707, "optical_frequencies_at_gamma_cm-1": [92, 108, 122, 137, 148, 150, 157, 171, 172, 183, 193, 208, 211, 217, 229, 231, 248, 260, 264, 271, 274, 287, 288, 325, 326, 345, 350, 366, 366, 380, 391, 397, 398, 448, 454, 454, 455, 456, 478, 488, 489, 517, 518, 527, 541, 552, 556, 563, 573, 576, 590, 622, 641, 642, 647, 647, 654], "highest_longitudinal_frequency_at_gamma_cm-1": 707, "frequencies_at_zone_boundary_cm-1": {"q = (1/2, 0, 0)": [52, 90, 90, 101, 110, 116, 133, 140, 141, 149, 165, 178, 190, 198, 199, 203, 209, 220, 236, 246, 250, 256, 259, 275, 284, 299, 325, 333, 339, 347, 363, 372, 385, 392, 393, 406, 450, 452, 455, 461, 464, 483, 494, 494, 518, 523, 529, 540, 562, 563, 566, 573, 576, 582, 618, 622, 648, 650, 673, 707], "q = (0, 0, 1/2)": [56, 56, 71, 71, 118, 118, 140, 140, 153, 153, 159, 159, 185, 185, 215, 215, 222, 222, 244, 244, 255, 255, 273, 273, 291, 291, 341, 341, 356, 356, 358, 358, 383, 383, 395, 395, 448, 448, 454, 454, 475, 475, 488, 488, 512, 512, 540, 540, 554, 554, 586, 586, 605, 605, 642, 642, 645, 645, 651, 651], "q = (0, 1/2, 0)": [88, 88, 99, 99, 115, 115, 139, 139, 142, 142, 157, 157, 185, 185, 197, 197, 216, 216, 246, 246, 259, 259, 281, 281, 292, 292, 310, 310, 342, 342, 378, 378, 385, 385, 399, 399, 459, 459, 461, 461, 468, 468, 480, 480, 521, 521, 539, 539, 564, 564, 578, 578, 600, 600, 629, 629, 649, 649, 654, 654], "q = (1/2, 1/2, 0)": [96, 96, 111, 111, 118, 118, 140, 140, 149, 149, 159, 159, 172, 172, 203, 203, 215, 215, 230, 230, 258, 258, 267, 267, 288, 288, 314, 314, 346, 346, 377, 377, 389, 389, 402, 402, 443, 443, 454, 454, 474, 474, 489, 489, 522, 522, 541, 541, 566, 566, 573, 573, 575, 575, 622, 622, 660, 660, 671, 671], "q = (0, 1/2, 1/2)": [104, 104, 109, 109, 118, 118, 122, 122, 138, 138, 142, 142, 190, 190, 203, 203, 224, 224, 237, 237, 259, 259, 278, 278, 297, 297, 315, 315, 356, 356, 361, 361, 393, 393, 394, 394, 454, 454, 455, 455, 474, 474, 484, 484, 521, 521, 528, 528, 562, 562, 586, 586, 612, 612, 621, 621, 649, 649, 654, 654], "q = (1/2, 0, 1/2)": [106, 106, 107, 107, 115, 115, 129, 129, 143, 143, 148, 148, 193, 193, 202, 202, 229, 229, 236, 236, 246, 246, 269, 269, 290, 290, 335, 335, 348, 348, 362, 362, 382, 382, 395, 395, 454, 454, 469, 469, 480, 480, 483, 483, 512, 512, 532, 532, 562, 562, 576, 576, 602, 602, 605, 605, 649, 649, 687, 687], "q = (1/2, 1/2, 1/2)": [108, 108, 111, 111, 126, 126, 130, 130, 147, 147, 154, 154, 175, 175, 196, 196, 225, 225, 236, 236, 252, 252, 262, 262, 292, 292, 316, 316, 363, 363, 363, 363, 382, 382, 408, 408, 446, 446, 450, 450, 476, 476, 491, 491, 520, 520, 526, 526, 566, 566, 571, 571, 605, 605, 607, 607, 661, 661, 670, 670]}, "dispersion_cm-1": {"(ζ, 0, 0)": {"ζ = 0": [0, 0, 0, 92, 108, 122, 137, 148, 151, 157, 171, 171, 183, 194, 208, 211, 217, 229, 232, 248, 260, 264, 271, 274, 287, 288, 325, 328, 345, 350, 366, 366, 380, 395, 397, 398, 454, 455, 455, 456, 473, 488, 489, 494, 517, 527, 529, 541, 552, 556, 566, 573, 590, 591, 622, 641, 642, 647, 654, 706], "ζ = 1/4*": [30, 50, 83, 95, 104, 118, 136, 143, 152, 154, 161, 178, 188, 190, 199, 215, 215, 224, 240, 241, 250, 263, 269, 280, 280, 293, 324, 330, 343, 346, 365, 370, 386, 390, 397, 402, 450, 455, 455, 458, 469, 486, 492, 494, 518, 525, 528, 541, 557, 559, 566, 573, 583, 586, 620, 629, 646, 647, 667, 707], "ζ = 1/2": [52, 90, 90, 101, 110, 116, 133, 140, 141, 149, 165, 178, 190, 198, 199, 203, 209, 220, 236, 246, 250, 256, 259, 275, 284, 299, 325, 333, 339, 347, 363, 372, 385, 392, 393, 406, 450, 452, 455, 461, 464, 483, 494, 494, 518, 523, 529, 540, 562, 563, 566, 573, 576, 582, 618, 622, 648, 650, 673, 707]}, "(0, ζ, 0)": {"ζ = 0": [0, 0, 0, 92, 108, 122, 137, 148, 150, 157, 171, 172, 183, 193, 208, 211, 217, 231, 232, 248, 263, 266, 271, 274, 287, 288, 325, 326, 345, 350, 366, 373, 382, 391, 397, 398, 448, 454, 455, 456, 468, 478, 489, 493, 517, 518, 537, 541, 552, 563, 573, 576, 590, 612, 622, 641, 647, 647, 649, 673], "ζ = 1/4*": [49, 53, 90, 102, 105, 117, 130, 142, 145, 154, 166, 168, 180, 189, 204, 205, 222, 223, 242, 245, 252, 257, 273, 280, 290, 293, 322, 332, 338, 343, 369, 376, 383, 390, 398, 399, 450, 456, 458, 459, 467, 474, 484, 486, 520, 521, 537, 539, 558, 563, 574, 584, 588, 608, 625, 636, 647, 648, 650, 667], "ζ = 1/2": [88, 88, 99, 99, 115, 115, 139, 139, 142, 142, 157, 157, 185, 185, 197, 197, 216, 216, 246, 246, 259, 259, 281, 281, 292, 292, 310, 310, 342, 342, 378, 378, 385, 385, 399, 399, 459, 459, 461, 461, 468, 468, 480, 480, 521, 521, 539, 539, 564, 564, 578, 578, 600, 600, 629, 629, 649, 649, 654, 654]}, "(0, 0, ζ)": {"ζ = 0": [0, 0, 0, 92, 108, 122, 137, 148, 150, 157, 171, 171, 183, 196, 208, 217, 217, 229, 232, 248, 260, 264, 271, 278, 287, 288, 325, 345, 350, 356, 366, 366, 380, 393, 397, 398, 449, 454, 455, 455, 456, 488, 489, 490, 517, 527, 532, 541, 552, 556, 573, 576, 590, 622, 641, 642, 642, 647, 648, 654], "ζ = 1/4*": [28, 35, 64, 81, 102, 123, 139, 149, 155, 157, 158, 169, 183, 192, 211, 216, 219, 228, 236, 250, 253, 261, 272, 275, 289, 290, 330, 348, 348, 354, 364, 365, 379, 389, 396, 397, 448, 451, 454, 455, 462, 484, 489, 489, 512, 521, 537, 541, 552, 556, 579, 585, 589, 619, 641, 642, 644, 647, 647, 654], "ζ = 1/2": [56, 56, 71, 71, 118, 118, 140, 140, 153, 153, 159, 159, 185, 185, 215, 215, 222, 222, 244, 244, 255, 255, 273, 273, 291, 291, 341, 341, 356, 356, 358, 358, 383, 383, 395, 395, 448, 448, 454, 454, 475, 475, 488, 488, 512, 512, 540, 540, 554, 554, 586, 586, 605, 605, 642, 642, 645, 645, 651, 651]}}, "density_of_states": {"bin_width_cm-1": 40, "percent_of_modes": [0, 2, 7, 10, 6, 7, 8, 5, 6, 9, 1, 10, 6, 6, 8, 4, 6, 1]}, "mean_frequency_cm-1": 361, "mean_frequency_by_element_cm-1": {"Cr": 288, "W": 164, "O": 451}, "debye_temperature_of_the_mean_frequency_K": 692, "widest_gap_cm-1": 35, "branch_groups": [{"branches": 26, "range_cm-1": [0, 301], "kinetic_energy_percent": {"W": 43, "Cr": 31, "O": 26}}, {"branches": 10, "range_cm-1": [310, 408], "kinetic_energy_percent": {"O": 73, "Cr": 24}}, {"branches": 8, "range_cm-1": [443, 500], "kinetic_energy_percent": {"O": 92}}, {"branches": 4, "range_cm-1": [510, 543], "kinetic_energy_percent": {"O": 90}}, {"branches": 12, "range_cm-1": [552, 707], "kinetic_energy_percent": {"O": 92}}], "zero_point_energy_meV_per_atom": 67.1, "vibrational_free_energy_meV_per_atom": {"50 K": 67, "100 K": 66, "200 K": 58, "298 K": 42, "600 K": -41, "1000 K": -207}, "vibrational_entropy_J_per_K_mol_atoms": {"50 K": 1.0, "100 K": 4.1, "200 K": 11.6, "298 K": 18.4, "600 K": 33.4, "1000 K": 45.6}, "isochoric_heat_capacity_J_per_K_mol_atoms": {"50 K": 2.4, "100 K": 7.2, "200 K": 14.8, "298 K": 19.0, "600 K": 23.1, "1000 K": 24.3}, "isochoric_specific_heat_at_298_K_J_per_g_K": 0.335, "mean_on_site_force_constant_N_per_m": {"Cr": 302, "W": 393, "O": 212}, "rms_displacement_along_one_axis_at_298_K_Å": {"Cr": 0.062, "W": 0.055, "O": 0.075}, "rms_displacement_along_one_axis_at_0_K_Å": {"Cr": 0.037, "W": 0.027, "O": 0.053}, "rms_displacement_by_axis_at_298_K_Å": {"Cr": {"a": 0.064, "b": 0.056, "c": 0.065}, "W": {"a": 0.057, "b": 0.053, "c": 0.057}, "O": {"a": 0.073, "b": 0.071, "c": 0.082}}}, "structure": {"cell": {"a": 5.696, "b": 5.308, "c": 7.491, "beta": 97.8}, "sites": [["Cr", "4e", 0.1031, 0.2483, 0.0734], ["W", "4e", 0.283, 0.7411, 0.2625], ["O", "4e", 0.0685, 0.0749, 0.3329], ["O", "4e", 0.2246, 0.579, 0.5112], ["O", "4e", 0.3951, 0.091, 0.6663]], "relaxed_in": "r²SCAN+U (U = 1 eV on Cr and 3 eV on W)", "starting_structure": "a calculated one from the Open Quantum Materials Database"}, "ground_state": {"method": "r²SCAN+U", "program": "dft", "energy_above_hull_meV_per_atom": 266, "magnetic_order": "antiferromagnetic"}, "notes_on_the_results": {"notes": ["The zone's boundary is listed only where a wave doubles the cell. The softest mode there has 65% of its kinetic energy on W, 20% on Cr and 15% on O, and moves the atoms mostly along c.", "The forces are those of its calculated antiferromagnetic order at 0 K.", "The remaining notes are on the crystal's structure and ground state.", "The crystal's relaxation began in space group R-3c with 10 atoms in the primitive cell, and didn't keep that symmetry.", "The lowest calculated mixture of competing phases rests on the fitted energy of W, with which that metal's compounds are usually off by 0.1 eV for each of its atoms, and seldom by over 0.3. Alloys and other metal-rich compounds of W are left out in r²SCAN+U, and one of them might lower the mixture.", "Against the structure on which the magnetic orders were first compared, the lowest one's relaxation strains the crystal by up to 6.2% and shifts atoms by up to 1.07 Å."]}, "run_times": {"this_property": ["r²SCAN+U single point, 137 runs (spin-polarised): from 54 s (40 atoms, 128 k-points) to 5.4 min (80 atoms, 64 k-points) on 16 vCPUs, summing to 6.0 h.", "PBEsol+U single point, 3 runs (40 atoms, spin-polarised): from 12 s (24 k-points) to 27 s (96 k-points) on 16 vCPUs (AMD EPYC), summing to 64 s.", "PBEsol+U relaxation (40 atoms, 48 k-points, spin-polarised, 7 steps): 40 s on 16 vCPUs (AMD EPYC).", "PBEsol+U single point with band energies, 2 runs (40 atoms, 80 k-points, spin-polarised): 28 s (bands at 21 k-points) and 87 s (bands at 113 k-points) on 16 vCPUs (AMD EPYC).", "PBEsol+U DFPT permittivity and Born charges with their ground state (40 atoms, 48 k-points, further k-points of its own for the field's response, spin-polarised): 2.6 min on 16 vCPUs (AMD EPYC).", "phonopy, phonon spectrum and thermal properties from given force constants (20 atoms): 6 s on 4 vCPUs (AMD EPYC).", "phonopy, phonon density of states from given force constants (20 atoms): 4 s on 4 vCPUs (AMD EPYC).", "phonopy, phonon dispersion from given force constants (20 atoms): 2 s on 4 vCPUs (AMD EPYC).", "Together these used 98 vCPU-hours."]}}